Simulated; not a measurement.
{"series": "The resistance of grain boundaries in TiC (rock salt): the misorientation of the (310) twin, on other planes through [001]", "what_changes": "the plane's inclination to (310). A member keeps its usual name, which may be another description of the same boundary.", "about": "These values are gathered from the members' own records, and the series may have further members that aren't given here. A pair of members is compared in the methods that have both. The methods disagree on it if two put it in opposite orders, each by more than any stated margin, and it's otherwise too close to tell if one is within that margin. Signs are counted likewise. A percentage is null where the mean size is within the margin. Agreement between methods doesn't show that they're right.", "quantities": [{"quantity": "the specific resistance at 300 K, in fΩ m²", "methods_and_checks": ["Landauer transmission from plane-wave DFT, in r²SCAN, PBEsol and LAK (the meta-GGA of Lebeda, Aschebrock and Kümmel), across one flat, ordered boundary that r²SCAN relaxed from potentials' proposals. The resistance leaves out the perfect crystals' ballistic one. We found no usable measurement of the resistance of a boundary or fault in such a compound. On elemental metals' clean boundaries this method missed its lab check, as in earlier studies, since real polycrystals resisted up to several times as much."], "members": [{"member": "Σ5 (310)[001] symmetric tilt boundary, at 0.0°", "note": "In the transmission's longer slab r²SCAN leaves a force of 0.11 eV/Å on a relaxed atom.", "r²SCAN": 25.5, "PBEsol": 23.5, "LAK": 25.2}, {"member": "Σ5 (210)[001] symmetric tilt boundary, at 45.0°", "note": "In the transmission's longer slab r²SCAN leaves a force of 0.13 eV/Å on a relaxed atom.", "r²SCAN": 12.4, "PBEsol": 11.9, "LAK": 12.4}], "agreement": {"margin": 0.02, "all methods": {"on_each_member's_sign": {"agree": 2, "disagree": 0}, "on_each_pair's_order": {"agree": 1, "disagree": 0}}, "PBEsol against r²SCAN": {"on_each_member's_sign": {"agree": 2, "disagree": 0}, "on_each_pair's_order": {"agree": 1, "disagree": 0}, "mean_difference": -1.25, "mean_absolute_difference_as_percent_of_the_mean_size": 6.6, "mean_absolute_difference_in_changes_between_members_as_percent_of_their_mean_size": 11.5}, "LAK against r²SCAN": {"on_each_member's_sign": {"agree": 2, "disagree": 0}, "on_each_pair's_order": {"agree": 1, "disagree": 0}, "mean_difference": -0.15, "mean_absolute_difference_as_percent_of_the_mean_size": 0.8, "mean_absolute_difference_in_changes_between_members_as_percent_of_their_mean_size": 2.3}}}]}